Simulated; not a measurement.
{"formula": "C11H15BO3", "space_group": "P-1", "property": "band gap", "method": {"name": "HSE06, without phonons or spin–orbit coupling, but for the values that name the coupling", "program": "dft", "known_error": "In our tests on crystals of molecules or rare-gas atoms, HSE06's gap was 2 to 4.6 eV narrower than our G₀W₀'s and 3.8 narrower than one measured band gap, though 0.3 above one edge of absorption."}, "notes": ["Coordinates of k are in the reciprocal axes of the conventional cell."], "structure": {"cell": {"a": 6.931, "b": 7.729, "c": 10.366, "alpha": 97.26, "beta": 94.43, "gamma": 107.62}, "sites": [["C", "2i", 0.0141, 0.089, 0.2633], ["C", "2i", -0.0092, 0.197, 0.6678], ["C", "2i", 0.0788, 0.0532, 0.6691], ["C", "2i", 0.0535, 0.3541, 0.5984], ["C", "2i", 0.1283, 0.3418, 0.0734], ["C", "2i", 0.1813, 0.8104, 0.2679], ["C", "2i", 0.1854, 0.0972, 0.1982], ["C", "2i", 0.268, 0.9538, 0.2019], ["C", "2i", 0.2862, 0.2634, 0.1342], ["C", "2i", 0.409, 0.2145, 0.0266], ["C", "2i", 0.4331, 0.4085, 0.2425], ["H", "2i", -0.0428, 0.4444, 0.6072], ["H", "2i", 0.0513, 0.8003, 0.736], ["H", "2i", 0.0176, 0.2384, -0.0001], ["H", "2i", 0.0453, 0.3934, 0.1463], ["H", "2i", 0.2049, 0.4571, 0.0251], ["H", "2i", 0.2502, 0.7024, 0.2726], ["H", "2i", 0.3139, 0.1005, 0.9527], ["H", "2i", 0.3521, 0.448, 0.3218], ["H", "2i", 0.4021, 0.9544, 0.155], ["H", "2i", 0.3294, 0.2612, 0.5296], ["H", "2i", 0.4227, 0.8598, 0.5589], ["H", "2i", 0.4678, 0.3333, 0.9774], ["H", "2i", 0.4518, 0.645, 0.7152], ["H", "2i", 0.5112, 0.532, 0.2025], ["H", "2i", 0.4599, 0.8213, 0.9339], ["B", "2i", 0.2677, 0.0298, 0.6], ["O", "2i", 0.1955, 0.3936, 0.5321], ["O", "2i", 0.3098, 0.8705, 0.6078], ["O", "2i", 0.3869, 0.1587, 0.5363]], "relaxed_in": "r²SCAN+rVV10", "starting_structure": "a measured one from the Crystallography Open Database"}, "values": {"band_gap_eV": 4.27, "gap_type": "indirect, but nearly direct", "valence_top_at": "zone-boundary point k = (0.5, −0.5, 0)", "conduction_bottom_at": "zone-boundary point k = (0, 0.5, −0.5)", "least_direct_gap_eV": 4.28, "least_direct_gap_at": "zone-boundary point k = (0.5, −0.5, 0)", "band_gap_with_spin_orbit_eV": 4.27}, "ground_state": {"method": "r²SCAN+rVV10", "program": "dft", "energy_above_hull_meV_per_atom": 143, "band_gap_eV": 3.27, "magnetic_order": "none"}, "notes_on_the_results": {"notes": ["Spin–orbit coupling doesn't change the gap in r²SCAN on this structure, and so is taken not to change HSE06's.", "The remaining notes are on the crystal's structure and ground state.", "Its volume ends 9% smaller and its cell's c ends 7% shorter than in the measured structure from which it began. The calculation leaves out thermal and zero-point expansion."]}, "run_times": {"this_property": ["HSE06 single point with band energies (60 atoms, 12 k-points, bands at 7 k-points): 30 s on 16 vCPUs (Intel Xeon).", "r²SCAN single point, 2 runs (60 atoms): 11 s (24 k-points) and 24 s (80 k-points) on 16 vCPUs (Intel Xeon).", "r²SCAN single point with band energies, 3 runs (60 atoms, 24 k-points): from 14 s (bands at 15 k-points) to 38 s (bands at 108 k-points) on 16 vCPUs (Intel Xeon), summing to 79 s.", "r²SCAN+SOC single point with band energies (60 atoms, 24 k-points, with a search for the band edges over many further k-points): 42 s on 16 vCPUs (Intel Xeon).", "Together these used 50 vCPU-minutes.", "Of these, the runs added for a study of the band edges with spin–orbit coupling (methods run: r²SCAN, r²SCAN+SOC) used 42 vCPU-minutes.", "A calculation may also rest on runs that weren't added for it."]}}